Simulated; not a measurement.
{"formula": "Y6RuSn2", "space_group": "P-62m", "property": "a calculation that gave no result", "of": {"calculation": "magnetocrystalline anisotropy", "settings": {"functional": "r2SCAN", "self-consistent": false}}, "method": {"name": "magnetocrystalline anisotropy, for the crystal as relaxed in r²SCAN", "program": "dft"}, "caution": "The crystal's structure or ground state is in some doubt; see the notes after the results.", "structure": {"cell": {"a": 8.161, "c": 4.317}, "sites": [["Y", "3f", 0.4027, 0, 0], ["Y", "3g", 0.76, 0, 0.5], ["Ru", "1a", 0, 0, 0], ["Sn", "2d", "1/3", "2/3", 0.5]], "relaxed_in": "r²SCAN", "starting_structure": "a calculated one from the Alexandria database"}, "ground_state": {"method": "r²SCAN", "program": "dft", "energy_above_hull_meV_per_atom": 44, "magnetic_order": "ferrimagnetic", "kind_of_order_is_decided_in_this_method": false}, "notes_on_the_results": {"notes": ["The anisotropy is not settled, since the spins' response to spin–orbit coupling could not be solved.", "The remaining notes are on the crystal's structure and ground state.", "The magnetic order is undecided, since the lowest states are too close to rank with confidence. DFT often gives a metal weak moments that the real one lacks, so this one's may not be real."]}, "run_times": {"this_calculation": ["r²SCAN single point with force-theorem magnetic anisotropy, stopped by an error (9 atoms, 225 k-points, spin-polarised): 33 s on 16 vCPUs (AMD EPYC)."]}}